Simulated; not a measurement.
{"formula": "Mg2TiO4", "space_group": "Fd-3m", "property": "point defect", "of": {"defect": "F on O's site"}, "method": {"name": "HSE06 supercell at one k-point, with the atoms held where r²SCAN left them after a search in PBEsol, and corrected for its size", "program": "VASP 6.6.1, with our DFT code for the band gap and the permittivities, and pydefect 0.10.1 for the correction"}, "notes": ["Charges from +1 to −1 were calculated, in a supercell of 84 atoms whose images lie 10.3 Å apart. There, at one mean-value k-point, away from Γ, VASP relaxed eleven defect structures with PBEsol, and then, with r²SCAN, the best at each charge that the defect held. A relaxation stops, often at its first step in the second functional, once it is predicted to gain under 4 meV more in the first or 8 meV in the second, and that gain is counted. One that runs out of steps may have up to 50 meV left. The size correction (after Kumagai and Oba) uses a static permittivity of 9.6.", "Only the nearest neighbours are listed, so longer bonds may be left out.", "The remaining notes are on the crystal's structure and ground state.", "In a wide-gap oxide of Ti, V, Nb, Ta, Mo or W, the gap in r²SCAN is typically 0 to 15% below the measured edge of absorption, by our tests."], "caution": "Some of these results are doubtful; see the notes after them.", "values": {"host_band_gap_eV": 6.3, "stable_charges": [1, 0, -1], "transition_levels": [{"charges": "+1/0", "above_valence_band_eV": 4.37, "below_conduction_band_eV": 1.93}, {"charges": "0/-1", "above_valence_band_eV": 5.45, "below_conduction_band_eV": 0.85}]}, "structure": {"origin_choice": 2, "cell": {"a": 8.378}, "sites": [["Mg", "16c", 0, 0, 0], ["Ti", "8b", 0.375, 0.375, 0.375], ["O", "32e", 0.2482, 0.2482, 0.2482]], "relaxed_in": "r²SCAN", "starting_structure": "a calculated one from the Open Quantum Materials Database"}, "ground_state": {"method": "r²SCAN", "program": "our DFT code", "energy_above_hull_meV_per_atom": 0, "magnetic_order": "none"}, "notes_on_the_results": {"notes": ["VASP then ran HSE06 on three of the defect's structures and on the perfect cell, with the atoms held. Those are the states that were stable in r²SCAN or might become so, and the hybrid hasn't tested any other charge. The valence-band top is the perfect cell's highest level, moved by r²SCAN's step from its k-point to the true top, and the gap of 6.3 eV is HSE06's by our DFT code.", "As the Fermi level rises through the gap, the defect's charge goes from +1 to 0, then −1. (+1/0) lies 4.37 eV above the valence-band top and 1.93 eV below the conduction-band bottom. (0/−1) lies 5.45 eV above the valence-band top and 0.85 eV below the conduction-band bottom.", "Counting from the valence-band top, the study from r²SCAN's energies, in the same gap, has (+1/0) at 4.52 eV; (0/−1) at 5.40 eV.", "At a charge of +1, it has 1 Ti at 1.99 Å and 3 Mg at 2.15 Å, where O had 1 Ti at 1.84 Å and 3 Mg at 2.08 Å. At a charge of 0, with one unpaired electron and 81% of the atoms' spin on one Ti, it has 3 Mg at 2.02 Å and 1 Ti at 2.57 Å, where O had 1 Ti at 1.84 Å and 3 Mg at 2.08 Å. At a charge of −1, it has 3 Mg at 1.97 to 2.00 Å, where O had 1 Ti at 1.84 Å and 3 Mg at 2.08 Å (of which 1 Ti is now 2.88 Å away), and lies 0.3 Å off the site, and one Ti atom has moved 0.7 Å away from the defect's site.", "In the study in r²SCAN, the last electron at a charge of −1 is bound hardly more deeply, if at all, than one that traps itself in the perfect crystal, which gains 1.04 eV with its self-interaction avoided. So it may belong or pass to the host, and that charge may not be stable. In such a compound of Ti, HSE06's gap may be too wide as well as too narrow, and the levels' depths err with it."], "on_the_method": {"known_error": "Twenty donors' levels were 0.13 eV from measured ones on average, but the eight deeper than 0.1 eV were 0.3 off and the worst 1.2."}}, "run_times": {"this_property": ["Our DFT code, r²SCAN single point (14 atoms, 4×4×4 k-mesh): 5 s on 4 vCPUs (AMD EPYC).", "Our DFT code, HSE06 single point with band energies (14 atoms, 4×4×4 k-mesh, bands at 1 k-point): 31 s on 16 vCPUs (AMD EPYC).", "Our DFT code, r²SCAN single point with band energies (14 atoms, 5×5×5 k-mesh, bands at 4 k-points): 9 s on 4 vCPUs (AMD EPYC).", "Our DFT code, r²SCAN DFPT Γ-point phonons, permittivity and Born charges with their ground state (14 atoms, 4×4×4 k-mesh, further k-points of its own for the field's response): 22 s on 16 vCPUs (AMD EPYC).", "pydefect, finite-size charge corrections, 12 runs: 2 to 3 s each on 4 vCPUs (AMD EPYC), summing to 32 s.", "Its runs, timed or not, include those on the perfect crystal, and the semilocal search for the defect's structures."]}}